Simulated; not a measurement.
{"formula": "Y3PdCu2Al3", "space_group": "P-62m", "property": "orbital make-up of the electronic states", "method": {"name": "r²SCAN, with Löwdin's projections of the states", "program": "our DFT code", "known_error": "In our tests on 61 crystals, our DFT code and VASP agreed within 0.05 eV on a centre and 1 point on a share nine times in ten, but another choice of orbitals often changes a share by 10 to 60% of itself, and typically moves a centre by 0.1 eV, or by 0.3 for an early metal's d and 0.7 for a metal's p."}, "notes": ["Our DFT code projects the states on free atoms' orbitals, made orthogonal by Löwdin's method, and our own script averages over energy, so counts and shares are approximate.", "A shell's centre is the mean energy of the middle 80% of its filled states, over all its element's atoms, and its marks are the means around their 10% and 90% points. Its count includes its share of the bonds, so a formally empty shell has one too.", "Energies are from the Fermi level, and states are counted down to −12 eV, or −17 for Y 4d and Al 3p. A shell may have gaps between its marks, so its centre is a mean and needn't be a level. Weight in a distant band can pull a mark far out, and the centre too.", "Densities of states are of both spins, and are converged to about 5%, except beside narrow peaks and in dips. Those at the Fermi level are averaged over about 0.1 eV, so beside a steep edge they take in its tail.", "The rest of the states lies in shells that aren't named, such as most elements' outer s, or in no orbital, as between the atoms. Most metals' empty p shells aren't projected on, so their neighbours' counts and shares take in part of that weight.", "The d shell of Y is wide enough to take in part of the neighbours' states, so its weight in the filled states and at the Fermi level can be too high."], "values": {"filled_shells": {"Y 4d": {"electrons_per_atom": 2.1, "centre_eV": -2.02, "lower_mark_eV": -4.9, "upper_mark_eV": -0.2}, "Pd 4d": {"electrons_per_atom": 9.3, "centre_eV": -3.76, "lower_mark_eV": -5.0, "upper_mark_eV": -2.5}, "Cu 3d": {"electrons_per_atom": 9.7, "centre_eV": -3.3, "lower_mark_eV": -3.7, "upper_mark_eV": -2.9}, "Al 3p": {"electrons_per_atom": 2.4, "centre_eV": -2.41, "lower_mark_eV": -5.6, "upper_mark_eV": -0.3}}, "states_at_the_fermi_level_per_eV_per_atom": 0.76, "mean_states_per_eV_per_atom_in_ranges_from_the_fermi_level": {"−1.5 to 0 eV": 0.6, "−0.3 to 0 eV": 0.79, "0 to 0.3 eV": 0.68, "0 to 1.5 eV": 0.42}, "shares_at_the_fermi_level_percent": {"Y 4d": 47, "Al 3p": 31, "Cu 3d": 4, "Pd 4d": 3, "the rest": 15}, "states_at_the_fermi_level_per_eV_per_atom_of_its_element": {"Y 4d": 1.08, "Pd 4d": 0.18, "Cu 3d": 0.12, "Al 3p": 0.72}}, "structure": {"cell": {"a": 7.02, "c": 4.097}, "sites": [["Y", "3f", 0.4179, 0, 0], ["Pd", "1a", 0, 0, 0], ["Cu", "2d", "1/3", "2/3", 0.5], ["Al", "3g", 0.7635, 0, 0.5]], "relaxed_in": "r²SCAN", "starting_structure": "a calculated one from the Open Quantum Materials Database"}, "ground_state": {"method": "r²SCAN", "program": "our DFT code", "energy_above_hull_meV_per_atom": 21, "magnetic_order": "none"}, "notes_on_the_results": {"notes": ["Within 1.5 eV of the Fermi level the density of states, per eV and atom and averaged over about 0.1 eV, is highest (0.79) at −0.05 eV. It stays above half of that from −1.43 to +0.62 eV. Within 1.5 eV of the Fermi level it is lowest (0.24) at +1.10 eV."]}, "run_times": {"this_property": ["Our DFT code, r²SCAN single point with density of states (9 atoms, 324 k-points, 1,936-point k-mesh for the density of states): 20 s on 16 vCPUs (AMD EPYC)."]}}